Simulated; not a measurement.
{"formula": "Rb2Co2PtS4", "space_group": "Fmmm", "property": "altermagnetism and spin splitting", "method": {"name": "r²SCAN", "program": "dft", "known_error": "Its classing of a given order agreed with a second analysis for all 137 antiferromagnets in our tests, so it is as sure as the calculated order and structure."}, "notes": ["These values belong to the calculated collinear order, which may well not be the real one, and another order would have others.", "The values leave out spin–orbit coupling.", "The remaining notes are on the crystal's structure and ground state.", "r²SCAN's large moments can open a gap in a chalcogenide or pnictide of Fe, Co or Ni that is really a metal, as FeSe is, though a real gap may also be over twice as wide.", "r²SCAN can choose the wrong magnetic order, or give one to a crystal that really has none."], "caution": "The crystal's structure or ground state is in some doubt; see the notes after the results.", "structure": {"cell": {"a": 5.932, "b": 10.254, "c": 13.794}, "sites": [["Rb", "8i", 0, 0, 0.3384], ["Co", "8e", 0.25, 0.25, 0], ["Pt", "4a", 0, 0, 0], ["S", "16m", 0, 0.1758, 0.1087]], "relaxed_in": "r²SCAN", "starting_structure": "a calculated one from the Open Quantum Materials Database"}, "values": {"is_altermagnet": false, "largest_spin_moment_within_a_sphere_μB": 1.12, "best_other_order_less_best_altermagnet_meV_per_magnetic_atom": -1.3}, "ground_state": {"method": "r²SCAN", "program": "dft", "energy_above_hull_meV_per_atom": 46, "magnetic_order": "antiferromagnetic"}, "notes_on_the_results": {"notes": ["In the calculated order, spins are opposed in all of the Co–Co pairs at 2.97 Å. The real crystal's pattern can be another.", "It isn't an altermagnet, since a translation takes one spin's atoms to the other's, which makes the two spins' bands the same at every k-point. Of the orders that were searched, the best altermagnet lies 1.3 meV per Co higher.", "The remaining notes are on the crystal's structure and ground state.", "Against the structure on which the magnetic orders were first compared, the lowest one's relaxation strains the crystal by up to 2.3%."]}}